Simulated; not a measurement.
{"formula": "CsRu(SO4)2", "space_group": "R-3", "property": "altermagnetism and spin splitting", "method": {"name": "r²SCAN", "program": "our DFT code", "known_error": "Its classing of a given order agreed with a second analysis for all 137 antiferromagnets in our tests, so it is as sure as the calculated order and structure."}, "notes": ["These values belong to the calculated collinear order, which may well not be the real one, and another order would have others.", "The remaining notes are on the crystal's structure and ground state.", "r²SCAN can choose the wrong magnetic order, or give one to a crystal that really has none."], "caution": "The crystal's structure or ground state is in some doubt; see the notes after the results.", "structure": {"cell": {"a": 4.823, "c": 26.858}, "sites": [["Cs", "3a", 0, 0, 0], ["Ru", "3b", 0, 0, 0.5], ["S", "6c", 0, 0, 0.2298], ["O", "6c", 0, 0, 0.284], ["O", "18f", 0.0192, 0.3019, 0.2117]], "relaxed_in": "r²SCAN", "starting_structure": "a calculated one, made by putting other elements into a structure from the Materials Project or the Crystallography Open Database and relaxing it with the learned potential PET-OMat"}, "values": {"is_altermagnet": false, "largest_spin_moment_within_a_sphere_μB": 0.64}, "ground_state": {"method": "r²SCAN", "program": "our DFT code", "energy_above_hull_meV_per_atom": 0, "magnetic_order": "antiferromagnetic", "kind_of_order_is_decided_in_this_method": false}, "repeats": [{"of": "an analysis of altermagnetism", "report": ["VASP calculated it again in r²SCAN, from its magnetic order and with no atom moved. The largest moment in an atom's sphere is 0.64 μB, where it was 0.64.", "Spin symmetry: it isn't an altermagnet, since a translation takes one spin's atoms to the other's, which makes the two spins' bands the same at every k-point. None of the orders that the ground state searched is one.", "VASP made no search of its own for magnetic orders."], "run_times": {"this_calculation": ["VASP, r²SCAN single point (24 atoms, 16 k-points, spin-polarised, light settings): 15 min on 4 vCPUs (AMD EPYC).", "VASP, r²SCAN single point (24 atoms, 60 k-points, spin-polarised): 16 min on 16 vCPUs (AMD EPYC).", "Together these used 5.3 vCPU-hours."]}}], "notes_on_the_results": {"notes": ["In the calculated order, spins are opposed in 2/3 of the Ru–Ru pairs at 4.82 Å. The real crystal's pattern can be another.", "It isn't an altermagnet, since a translation takes one spin's atoms to the other's, which makes the two spins' bands the same at every k-point. None of the orders that were searched is one.", "The remaining notes are on the crystal's structure and ground state.", "The magnetic order is undecided, since the lowest states are too close to rank with confidence.", "The gap depends on the order: in r²SCAN and on the same k-points, another state, with a net moment of 1.0 μB per formula unit, has a gap that is 0.13 eV narrower.", "Without a U, the gap in r²SCAN of a compound with moments on an open d shell can be several times too narrow.", "The ground state leaves out spin–orbit coupling, which is strong on Ru, and can change or remove the moments, and with them the order and any gap."]}}